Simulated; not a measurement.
{"formula": "CaTe2O5", "space_group": "P2_1/c", "property": "refractive index and optical absorption", "method": {"name": "r²SCAN by independent particles, moved to HSE06's gap, without excitons, local fields, phonons or spin–orbit coupling", "program": "dft", "known_error": "In our tests on 54 crystals with direct gaps over 1.2 eV, it missed the refractive index measured below the gap by 3% on average, while Abbe numbers were about a quarter too high, and absorption near the edge was often only half the measured."}, "notes": ["Local fields, which are strong in a molecule or a molecular ion, would lower the index most along its bonds, and can halve the birefringence. If p, d or f levels of Te form a band edge, spin–orbit coupling mixes them, which can brighten a weak or forbidden transition, though not one that parity forbids, and can shrink the spread between polarisations.", "The remaining notes are on the crystal's structure and ground state.", "The gap in r²SCAN is typically 20 to 30% too narrow, by our tests."], "values": {"refractive_index_at_long_wavelengths": 1.91, "electronic_permittivity": 3.66, "refractive_index_at_589_nm": 1.96, "refractive_index_at_589_nm_by_polarisation": {"along b": 1.91, "at 40° from a": 1.93, "at 15° from c": 2.04}, "birefringence_at_long_wavelengths": 0.113, "birefringence_at_589_nm": 0.126, "abbe_number": 28, "onset_of_direct_absorption_at_1_per_μm_eV": 4.95, "onset_above_band_gap_eV": 0.23, "onset_of_direct_absorption_at_10_per_μm_eV": 5.03, "direct_absorption_at_589_nm_per_μm": 0, "efficiency_of_an_ideal_solar_cell_0.5_μm_thick_by_direct_absorption_percent": 0.0}, "structure": {"cell": {"a": 9.469, "b": 5.735, "c": 11.093, "beta": 114.76}, "sites": [["Ca", "4e", 0.0221, 0.2012, 0.1396], ["Te", "4e", 0.2612, 0.6809, 0.2215], ["Te", "4e", 0.3492, 0.143, 0.4901], ["O", "4e", 0.1171, 0.6428, 0.5866], ["O", "4e", 0.1391, 0.511, 0.2855], ["O", "4e", 0.2043, 0.522, 0.8453], ["O", "4e", 0.2253, 0.0883, 0.5977], ["O", "4e", 0.4779, 0.6066, 0.0909]], "relaxed_in": "r²SCAN", "starting_structure": "a measured one from the Crystallography Open Database"}, "ground_state": {"method": "r²SCAN", "program": "dft", "energy_above_hull_meV_per_atom": 0, "magnetic_order": "none"}, "notes_on_the_results": {"notes": ["Every transition is moved up by 0.85 eV, which makes the least direct gap 4.82 eV, as in HSE06. The band gap in HSE06 is 4.72 eV, and without phonons nothing is absorbed between the two.", "The transition across r²SCAN's least direct gap, at Γ, is weak: its Kane energy 2|p|²/m is 0.04 eV, as a mean over polarisations. The first transition at that point whose mean Kane energy is 1 eV or more lies 0.18 eV higher.", "Some polarisation reaches 1 per μm at 4.94 eV, and at 5.08 eV all of them do, a spread of 0.14 eV. The first polarisation lies at 38° from a and the last along b, 90° apart.", "Up to 12 eV, the mean ε₂, smoothed, has peaks of 4.6 at 6.5 eV and 3.7 at 9.2 eV.", "The onsets share the error of HSE06's gap. In our tests on crystals other than halides to which it gave 4 to 6 eV, HSE06 missed 14 measured band gaps by 0.4 eV on average, nearly always too narrow, and 28 edges of absorption by as much, either way."]}, "run_times": {"this_property": ["HSE06 single point with band energies (32 atoms, 12 k-points, bands at 1 k-point): 34 s on 16 vCPUs (AMD EPYC).", "r²SCAN single point with independent-particle optics, 2 runs (32 atoms, 36 k-points): 17 s (1 k-point for the optics, 80 empty bands) and 5.0 min (130 empty bands) on 16 vCPUs (AMD EPYC).", "Together these used 94 vCPU-minutes."]}}